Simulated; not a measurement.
{"formula": "TmMoO4F", "space_group": "P2_1/c", "property": "Bader charges", "method": {"name": "r²SCAN, with Bader's analysis of the density", "program": "our DFT code", "known_error": "In our tests on ten compounds of lanthanides with 4f in the core, our DFT code's charge on the lanthanide was 0.03 to 0.08 e higher than VASP's, and no other element's differed by more."}, "notes": ["Sites are numbered by element in the order of the structure's list, and are given only where an element's atoms differ by 0.05 e or more.", "A Bader charge is not an oxidation state: in a salt it's usually smaller, and in an alloy it also counts how the atoms share the space.", "Our own script averages the atoms' charges, and gives any maximum of the density on a bond between two like atoms of a non-metal or metalloid to those atoms.", "The remaining notes are on the crystal's structure and ground state.", "Tm is calculated as trivalent, with its 4f electrons held in the core, so their moment and levels are left out. Its PAW file is pslibrary's, regenerated with an added f projector that was set by agreement with VASP.", "Tm's empty 4f level may really lie below the conduction band, and narrow the gap.", "The gap in r²SCAN is usually too narrow, unless a real 4f level lies inside it."], "structure": {"cell": {"a": 5.141, "b": 12.136, "c": 6.556, "beta": 113.25}, "sites": [["Tm", "4e", 0.1389, 0.0503, 0.3009], ["Mo", "4e", 0.4223, 0.1439, 0.8713], ["O", "4e", 0.1897, 0.0648, 0.9628], ["O", "4e", 0.2588, 0.6537, 0.4025], ["O", "4e", 0.3082, 0.2211, 0.2949], ["O", "4e", 0.4985, 0.0689, 0.6623], ["F", "4e", 0.042, 0.5983, 0.9625]], "relaxed_in": "r²SCAN", "starting_structure": "a calculated one from the Materials Project"}, "values": {"mean_charges_e": {"Tm": 2.33, "Mo": 2.78, "O": -1.08, "F": -0.8}, "charges_of_unlike_sites_e": {"O1": -1.16, "O2": -0.97, "O3": -1.03, "O4": -1.15}, "mean_basin_volumes_Å3": {"Tm": 11.7, "Mo": 10.2, "O": 14.6, "F": 13.5}}, "ground_state": {"method": "r²SCAN", "program": "our DFT code", "energy_above_hull_meV_per_atom": 0, "magnetic_order_without_4f_moments": "none"}, "run_times": {"this_property": ["Our DFT code, r²SCAN single point with Bader charges (28 atoms, 108 k-points): 26 s on 16 vCPUs (AMD EPYC)."]}}